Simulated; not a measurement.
{"formula": "HfRhSb", "space_group": "F-43m", "property": "surface energy and band edges", "of": {"face": "(1 0 0)", "termination": "half a plane of Rh, with HfSb at 1.57 Å beneath it as cut"}, "method": {"name": "r²SCAN on a slab, with HSE06 for the band edges that are marked so", "program": "dft", "known_error": "In our tests on ten faces, ionisation energies were on average 0.4 eV off in HSE06 and 0.8 in r²SCAN, and up to 1.1 and 1.7 too low (MgO), and seven faces' affinities 0.3 and 0.4 eV off on average, and up to 0.9 and 1.2; the surface energy is untested."}, "notes": ["The band edges given are the crystal's own.", "The surface stress is rough: in our test on one face of a metal, it went from 0.8 to 1.9 N/m with the mesh and the thickness.", "The cut leaves half of one plane on each side, and a face that ends in a whole plane can have very different values.", "The cut breaks 10.2 Hf–Rh (2.71 Å), 10.2 Hf–Sb (3.13 Å) and 10.2 Rh–Sb (2.71 Å) bonds per nm², for the two new faces together.", "The slab is bare and stoichiometric. A learned potential (PET-OMat) chose its cut and starting positions, from which r²SCAN relaxed it, with its middle held. A reconstruction may have been missed.", "The values leave out spin–orbit coupling.", "The remaining notes are on the crystal's structure and ground state.", "The gap in r²SCAN is typically 20 to 30% too narrow, by our tests."], "caution": "Some of these results are doubtful; see the notes after them.", "structure": {"cell": {"a": 6.265}, "sites": [["Hf", "4a", 0, 0, 0], ["Rh", "4c", 0.25, 0.25, 0.25], ["Sb", "4b", 0.5, 0.5, 0.5]], "relaxed_in": "r²SCAN", "starting_structure": "a calculated one from the Open Quantum Materials Database", "slab": {"atoms": 42, "thickness_A": 21.9, "surface_cell": {"a": 6.26, "b": 6.26, "gamma": 90.0}}}, "values": {"surface_energy_J_per_m2": 1.84, "ionisation_energy_eV": 4.28, "electron_affinity_eV": 3.04, "ionisation_energy_hse06_eV": 4.34, "electron_affinity_hse06_eV": 2.87, "work_function_eV": 3.62, "gap_at_face_eV": 0.0, "tensile_surface_stress_averaged_over_directions_N_per_m": 1.5, "outer_atoms_move_out_from_slab_middle_A": {"Rh": -0.34}}, "ground_state": {"method": "r²SCAN", "program": "dft", "energy_above_hull_meV_per_atom": 0, "magnetic_order": "none"}, "notes_on_the_results": {"notes": ["The face has states of its own at the Fermi level. Moments or a larger reconstruction could open a gap and lower the energy.", "The band edges in HSE06 rest on its gap for the crystal, of 1.47 eV. In our tests on eight semiconductors of Ru or Ir, HSE06's gaps were 0.3 eV wider than measured on average, and r²SCAN's were the nearer in six.", "HSE06 was run on a mesh that is coarse for a slab with no gap, so its band edges are less sure.", "Another cut of this face gives 1.98 J/m², as the mean of its two sides.", "The remaining notes are on the crystal's structure and ground state.", "Learned potentials relaxed some other structures of this formula and put them higher, and DFT didn't calculate them, so one may still be lower."]}, "run_times": {"this_property": ["The learned potential PET-OMat, first guess at the structure, which DFT may not use (3 atoms): 9 s on 4 vCPUs (AMD EPYC).", "The learned potential PET-OMat, screening and relaxations of candidate slabs, 3 runs (at most 128 atoms): from 24 s (1 face) to 61 s (7 faces) on 16 vCPUs (Intel Xeon), summing to 1.9 min.", "r²SCAN relaxation in a fixed cell, 9 runs (cell with vacuum): from 16 s (12 atoms, 81 k-points, 5 steps) to 78 s (42 atoms, 36 k-points, 4 steps) on 16 vCPUs, summing to 5.5 min.", "r²SCAN relaxation in a fixed cell, 2 runs (16 k-points, cell with vacuum, 5 steps): 21 s (12 atoms) and 46 s (15 atoms) on 4 vCPUs (AMD EPYC).", "r²SCAN single point, 14 runs: from 8 s (3 atoms, 175 k-points) to 84 s (6 atoms, 1,701 k-points) on 4 vCPUs (AMD EPYC), summing to 8.8 min.", "r²SCAN single point, 8 runs (cell with vacuum): from 23 s (30 atoms, 35 k-points) to 1.9 min (42 atoms, 81 k-points) on 16 vCPUs (AMD EPYC), summing to 7.0 min.", "r²SCAN single point with band energies, 2 runs (cell with vacuum): 56 s (30 atoms, 35 k-points, bands at 26 k-points) and 2.2 min (42 atoms, 81 k-points, bands at 16 k-points) on 16 vCPUs (AMD EPYC).", "r²SCAN single point with band energies, 2 runs (3 atoms, bands at 1 k-point): 5 s (5×5×5 k-mesh) and 6 s (6×6×6 k-mesh) on 4 vCPUs (AMD EPYC).", "HSE06 single point with band energies (3 atoms, 6×6×6 k-mesh, bands at 1 k-point): 14 s on 16 vCPUs (AMD EPYC).", "HSE06 single point, 4 runs (cell with vacuum): from 37 s (12 atoms, 25 k-points) to 5.1 min (30 atoms, 16 k-points) on 16 vCPUs (AMD EPYC), summing to 8.1 min.", "Together these used 7.6 vCPU-hours.", "These runs were for 4 cuts of its faces together."]}}